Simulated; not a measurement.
{"series": "Ge on B's site in different crystals", "what_changes": "the host, in order of its band gap", "about": "These values are gathered from the members' own records, and the series may have further members that aren't given here. A pair of members is compared in the methods that have both. The methods disagree on it if two put it in opposite orders, each by more than any stated margin, and it's otherwise too close to tell if one is within that margin. Signs are counted likewise. A percentage is null where the mean size is within the margin. Agreement between methods doesn't show that they're right.", "quantities": [{"quantity": "the donor level, at which it stops being positive, in eV below the conduction-band bottom", "methods_and_checks": ["Each member is one guest atom in a supercell at one k-point, corrected for the cell's size, and usually by a larger cell in r²SCAN, which in narrow gaps has four. With VASP its structures were searched for in PBEsol and relaxed in r²SCAN, with rVV10 where that is named. The hybrids HSE06 and DD-RSH-CAM, in our DFT code, start mainly from those and from each other's, and r²SCAN's levels are set against HSE06's band edges, so the three aren't independent. Spin–orbit coupling is left out. Where an element has several sites, members may be on different ones. A value that isn't settled is left out, and the members' own records have further doubts. On 104 measured levels r²SCAN was 14% of the gap off on average, which passed our mark. It missed on 3d metals on a site and in Ge. On 105 measured levels HSE06 was 13% of the gap off on average, which passed our mark. It missed on 3d metals on a site, on interstitials and in Ge. On 98 measured levels DD-RSH-CAM was 16% of the gap off on average, which passed our mark. It missed on 3d metals on a site, on interstitials, in Ge, on single acceptors, on interstitial hydrogen and on 3d metals. The tests of the method as it's run here weren't blind: the calculation, and our rules for which values count, were refined after results on those cases had been seen, though nothing was fitted to them. In earlier blind tests against measurement, all three passed our mark on hydrogen and missed it on single donors, and r²SCAN passed it on 3d metals and missed it on single acceptors. A level in the gap is never negative, so the tally of signs says nothing here."], "members": [{"member": "BAs (F-43m)", "note": "A hydrogen-like model gives it in r²SCAN and HSE06. It isn't settled in DD-RSH-CAM.", "r²SCAN": 0.05, "HSE06": 0.05}, {"member": "BP (F-43m)", "note": "A hydrogen-like model gives it in r²SCAN. It isn't settled in HSE06 and DD-RSH-CAM.", "r²SCAN": 0.06}, {"member": "Al7BN8 (Cm)", "note": "It is (+1/−1) in HSE06 and DD-RSH-CAM. It isn't settled in r²SCAN.", "HSE06": 1.12, "DD-RSH-CAM": 1.32}, {"member": "BN (P6_3/mmc)", "r²SCAN+rVV10": 2.77, "HSE06": 2.56, "DD-RSH-CAM": 3.03}, {"member": "BN (F-43m)", "note": "A hydrogen-like model gives it in HSE06. It isn't settled in r²SCAN.", "HSE06": 0.11, "DD-RSH-CAM": 0.13}], "agreement": {"margin": 0.05, "all methods": {"on_each_member's_sign": {"agree": 3, "disagree": 0, "too_close_to_tell": 1}, "on_each_pair's_order": {"agree": 3, "disagree": 0}}, "DD-RSH-CAM against HSE06": {"on_each_member's_sign": {"agree": 3, "disagree": 0}, "on_each_pair's_order": {"agree": 3, "disagree": 0}, "mean_difference": 0.23, "mean_absolute_difference_as_percent_of_the_mean_size": 18.2, "mean_absolute_difference_in_changes_between_members_as_percent_of_their_mean_size": 18.4}}}, {"quantity": "the acceptor level, at which it turns negative, in eV above the valence-band top", "methods_and_checks": ["Each member is one guest atom in a supercell at one k-point, corrected for the cell's size, and usually by a larger cell in r²SCAN, which in narrow gaps has four. With VASP its structures were searched for in PBEsol and relaxed in r²SCAN, with rVV10 where that is named. The hybrids HSE06 and DD-RSH-CAM, in our DFT code, start mainly from those and from each other's, and r²SCAN's levels are set against HSE06's band edges, so the three aren't independent. Spin–orbit coupling is left out. Where an element has several sites, members may be on different ones. A value that isn't settled is left out, and the members' own records have further doubts. On 104 measured levels r²SCAN was 14% of the gap off on average, which passed our mark. It missed on 3d metals on a site and in Ge. On 105 measured levels HSE06 was 13% of the gap off on average, which passed our mark. It missed on 3d metals on a site, on interstitials and in Ge. On 98 measured levels DD-RSH-CAM was 16% of the gap off on average, which passed our mark. It missed on 3d metals on a site, on interstitials, in Ge, on single acceptors, on interstitial hydrogen and on 3d metals. The tests of the method as it's run here weren't blind: the calculation, and our rules for which values count, were refined after results on those cases had been seen, though nothing was fitted to them. In earlier blind tests against measurement, all three passed our mark on hydrogen and missed it on single donors, and r²SCAN passed it on 3d metals and missed it on single acceptors. A level in the gap is never negative, so the tally of signs says nothing here."], "members": [{"member": "BAs (F-43m)", "note": "None is counted, though there may be one, in r²SCAN and HSE06. It isn't settled in DD-RSH-CAM."}, {"member": "BP (F-43m)", "note": "None is counted, though there may be one, in r²SCAN. It isn't settled in HSE06 and DD-RSH-CAM."}, {"member": "Al7BN8 (Cm)", "note": "It is (+1/−1) in HSE06 and DD-RSH-CAM. It isn't settled in r²SCAN.", "HSE06": 3.92, "DD-RSH-CAM": 4.57}, {"member": "BN (P6_3/mmc)", "r²SCAN+rVV10": 3.18, "HSE06": 3.35, "DD-RSH-CAM": 4.15}, {"member": "BN (F-43m)", "note": "None is counted, though there may be one, in each method."}], "agreement": {"margin": 0.05, "all methods": {"on_each_member's_sign": {"agree": 2, "disagree": 0}, "on_each_pair's_order": {"agree": 1, "disagree": 0}}, "DD-RSH-CAM against HSE06": {"on_each_member's_sign": {"agree": 2, "disagree": 0}, "on_each_pair's_order": {"agree": 1, "disagree": 0}, "mean_difference": 0.725, "mean_absolute_difference_as_percent_of_the_mean_size": 19.9, "mean_absolute_difference_in_changes_between_members_as_percent_of_their_mean_size": 26.3}}}, {"quantity": "formation energy from the elements at 0 K, with the Fermi level in mid-gap, in eV", "methods_and_checks": ["The guest comes from its element at 0 K, and any atom that it replaces returns to its own, so no compound limits their chemical potentials. The Fermi level is in the middle of HSE06's gap, and each method has its own lowest charge there. The elements have r²SCAN's structures and magnetic orders in each method, but for weak moments and moves worth under 0.05 eV, and any change that r²SCAN found in a larger supercell is added in each. Unless it's noted otherwise, the r²SCAN and rev-vdW-DF2 values are VASP's, shifted by our DFT code's difference from it on single points in r²SCAN. The HSE06 value comes from the same code and supercells as its levels, with no dispersion forces. The rev-vdW-DF2 value comes from single points in VASP on r²SCAN's structures and spins, at each charge within 0.5 eV of the lowest in r²SCAN. HSE06's and rev-vdW-DF2's formation energies haven't been checked against measurements."], "members": [{"member": "BAs (F-43m)", "r²SCAN": 2.13, "HSE06": 2.06, "rev-vdW-DF2": 2.25}, {"member": "BP (F-43m)", "r²SCAN": 2.73, "rev-vdW-DF2": 2.86}, {"member": "Al7BN8 (Cm)", "r²SCAN": 0.24, "HSE06": 0.21, "rev-vdW-DF2": 0.65}, {"member": "BN (P6_3/mmc)", "note": "The charge in mid-gap is 0 in r²SCAN+rVV10, +1 in HSE06, 0 in rev-vdW-DF2.", "r²SCAN+rVV10": 5.69, "HSE06": 5.67, "rev-vdW-DF2": 5.76}, {"member": "BN (F-43m)", "note": "The shift of VASP's values is 0.34 eV downwards.", "r²SCAN": 6.21, "HSE06": 6.17, "rev-vdW-DF2": 6.51}], "agreement": {"margin": 0.1, "all methods": {"on_each_member's_sign": {"agree": 5, "disagree": 0}, "on_each_pair's_order": {"agree": 9, "disagree": 0}}, "r²SCAN against rev-vdW-DF2": {"on_each_member's_sign": {"agree": 4, "disagree": 0}, "on_each_pair's_order": {"agree": 6, "disagree": 0}, "mean_difference": -0.24, "mean_absolute_difference_as_percent_of_the_mean_size": 7.8, "mean_absolute_difference_in_changes_between_members_as_percent_of_their_mean_size": 5.7}, "HSE06 against rev-vdW-DF2": {"on_each_member's_sign": {"agree": 4, "disagree": 0}, "on_each_pair's_order": {"agree": 6, "disagree": 0}, "mean_difference": -0.265, "mean_absolute_difference_as_percent_of_the_mean_size": 7.0, "mean_absolute_difference_in_changes_between_members_as_percent_of_their_mean_size": 5.7}}}]}